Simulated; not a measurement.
{"formula": "KNiIO6", "space_group": "P312", "property": "dielectric response", "method": {"name": "r²SCAN perturbation theory, at 0 K", "program": "dft", "known_error": "In our tests against measurements, in r²SCAN, electronic permittivities under 5, in transition metals' compounds, were typically 10% off (4 crystals), and static ones under 20 were 4% off (85, mostly measured at room temperature)."}, "notes": ["The indices and the reflectance, at normal incidence, hold well below the gap and above the vibrations, and the polarisability is by Clausius and Mossotti's relation. A single permittivity is a mean over directions, and the single index and the reflectance follow from the mean electronic permittivity. The principal indices are listed lowest first, and the birefringence is their spread.", "Tensors have x along a and y in the plane of a and b, and a Born tensor is that of the atom at its site's listed position, with a row for each direction of the field.", "The listed frequencies are harmonic, at Γ and transverse, with each degenerate set given once. Stability away from Γ wasn't calculated.", "The static permittivity is for a cell that keeps its shape, so it leaves out any part from a piezoelectric strain.", "The values leave out spin–orbit coupling.", "The remaining notes are on the crystal's structure and ground state.", "The gap in r²SCAN is typically 20 to 30% too narrow, by our tests."], "caution": "Some of these results are doubtful; see the notes after them.", "values": {"static_permittivity": 7.8, "electronic_permittivity": 4.36, "ionic_permittivity": 3.43, "refractive_index": 2.09, "principal_refractive_indices": [1.58, 2.301, 2.301], "birefringence": 0.721, "reflectance_below_the_gap": 0.124, "electronic_polarisability_Å3_per_formula_unit": 16.3, "static_permittivity_tensor": [[9.64, 0, 0], [0, 9.64, 0], [0, 0, 4.1]], "electronic_permittivity_tensor": [[5.29, 0, 0], [0, 5.29, 0], [0, 0, 2.5]], "born_charges_e": [{"site": "K", "mean": 1.33, "tensor": [[1.1, 0, 0], [0, 1.1, 0], [0, 0, 1.77]]}, {"site": "Ni", "mean": 2.0, "tensor": [[2.6, 0, 0], [0, 2.6, 0], [0, 0, 0.79]]}, {"site": "I", "mean": 4.75, "tensor": [[6.29, 0, 0], [0, 6.29, 0], [0, 0, 1.66]]}, {"site": "O", "mean": -1.35, "tensor": [[-1.73, -0.42, 0.18], [-1.14, -1.6, 0.31], [-0.03, 0.2, -0.7]]}], "infrared_active_frequencies_cm-1": [106, 160, 232, 237, 279, 346, 387, 517, 533, 589, 625, 676, 709], "permittivity_that_each_adds": [0.75, 0.46, 0.0, 0.25, 0.02, 0.56, 0.09, 1.14, 0.03, 0.0, 0.02, 0.06, 0.06], "other_optical_frequencies_cm-1": [334, 600, 688], "highest_polar_longitudinal_frequency_cm-1": 721}, "structure": {"cell": {"a": 4.954, "c": 6.076}, "sites": [["K", "1a", 0, 0, 0], ["Ni", "1d", "1/3", "2/3", 0.5], ["I", "1f", "2/3", "1/3", 0.5], ["O", "6l", 0.0028, 0.3769, 0.6733]], "relaxed_in": "r²SCAN", "starting_structure": "a calculated one from the Materials Project"}, "ground_state": {"method": "r²SCAN", "program": "dft", "energy_above_hull_meV_per_atom": 0, "magnetic_order": "none"}, "notes_on_the_results": {"notes": ["The k-mesh may be coarse for the vibrations. It wasn't refined further, since a small error in their forces would change the static permittivity by under 4%.", "Of the 3.43 that the ions add to the mean permittivity, 1.14 comes from the vibration at 517 cm⁻¹ (kinetic energy 76% O and 23% Ni), 0.75 from that at 106 cm⁻¹ (88% K) and 0.56 from that at 346 cm⁻¹ (74% O and 24% I). The polar vibrations' mean frequency, weighted by what each adds and taken over inverse squares, is 187 cm⁻¹.", "The lowest optical vibration's kinetic energy is 88% K, and the highest one's 93% O."]}, "run_times": {"this_property": ["r²SCAN DFPT Γ-point phonons, permittivity and Born charges with their ground state (9 atoms, 150 k-points, further k-points of its own for the field's response): 22 s on 16 vCPUs (AMD EPYC)."]}}